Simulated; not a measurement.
{"formula": "BaRh2Bi2", "space_group": "I4/mmm", "property": "relaxed structure and formation energy", "method": {"name": "r²SCAN+rVV10", "program": "dft"}, "notes": ["A learned potential took the relaxation's first steps, and DFT finished it. No distortion of lower symmetry was looked for, except any that an order of spins or orbitals brings, so the crystal may be unstable against one.", "The values with spin–orbit coupling rest on a further run, with no atom moved. All the others leave it out. In our tests on four compounds of Pb, formation energies lay 0.12 eV per atom below measured enthalpies on average without the coupling, and 0.03 below with it.", "The hull is built from a list of measured and predicted phases of these elements, in the same method. Most of those were relaxed by a learned potential and then loosely by DFT, which in a few left the potential's cell as it was.", "In our tests the cohesive energies of 22 transition metals missed by 0.4 eV per atom on average, and a compound carries its elements' errors in proportion.", "Without spin–orbit coupling, which lowers free atoms of Tl, Pb, Bi and Po, the cohesive energy is too high.", "The states at the Fermi level are averaged over about 0.1 eV.", "The formation energy is relative to bcc Ba, fcc Rh and rhombohedral Bi."], "values": {"formation_energy_eV_per_atom": -0.472, "energy_above_hull_meV_per_atom": 68, "cohesive_energy_eV_per_atom": 4.26, "band_gap_eV": 0.0, "states_at_fermi_level_per_eV_per_atom": 0.99, "unenhanced_sommerfeld_coefficient_mJ_per_K2_per_mol_of_atoms": 2.33, "density_g_per_cm3": 9.68, "volume_Å3_per_atom": 26.1, "magnetic_order": "none", "formation_energy_with_spin_orbit_eV_per_atom": -0.428, "band_gap_with_spin_orbit_eV": 0.0, "states_at_fermi_level_with_spin_orbit_per_eV_per_atom": 1.03, "dimensions_of_bonding": 3, "is_polar": false, "nearest_neighbours_Å": {"Rh–Bi": 2.67, "Ba–Bi": 3.72}, "neighbours": {"Ba": "8 Bi at 3.72 Å and 8 Rh at 3.78 Å [2 more Bi at 4.23 Å]", "Rh": "4 Bi at 2.67 Å, 4 Rh at 3.32 Å and 4 Ba at 3.78 Å", "Bi": "4 Rh at 2.67 Å, 1 Bi at 3.36 Å and 4 Ba at 3.72 Å [1 more Ba at 4.23 Å]"}, "lowest_mixture_of_other_formulas": [{"formula": "BaRhBi2", "space_group": "Cmcm", "share_of_atoms": 0.8, "formation_energy_eV_per_atom": -0.675, "structure_is_from": "Alexandria"}, {"formula": "Rh", "share_of_atoms": 0.2}], "energy_above_that_mixture_meV_per_atom": 68}, "structure": {"cell": {"a": 4.698, "c": 11.824}, "sites": [["Ba", "2a", 0, 0, 0], ["Rh", "4d", 0, 0.5, 0.25], ["Bi", "4e", 0, 0, 0.3581]], "relaxed_in": "r²SCAN+rVV10", "before_relaxation": {"source": "a calculated one from the Alexandria database", "space_group": "I4/mmm", "cell": {"a": 4.807, "c": 11.779}, "sites": [["Ba", "2a", 0, 0, 0], ["Rh", "4d", 0, 0.5, 0.25], ["Bi", "4e", 0, 0, 0.3564]]}}, "notes_on_the_results": {"notes": ["Another structure of this formula, one from Alexandria in space group P2_1/m, lies 52 meV per atom below the crystal. That structure has a formation energy of −0.524 eV per atom and 24.7 Å³ per atom, and is listed with 10 atoms in its primitive cell. On its own mesh of k-points, that structure's gap is zero in r²SCAN+rVV10.", "No lower state came from starting with parallel or opposed spins. The first, coarse run had moments, which died in the relaxation."], "on_the_method": {"known_error": "On compounds with a large volume per atom in our tests, it missed measured formation enthalpies by 0.06 eV per atom and volumes by 1.7% on average. Its competing phases and elements may have used any of our builds. Put on one zero, their energies agreed within 0.13 meV per atom in nine of ten, but about one magnetic run in fifty ended in another state."}}, "run_times": {"relaxation_and_ground_state": ["The learned potential PET-MAD, first guess at the structure, which DFT may not use (5 atoms): 15 s on 4 vCPUs (AMD EPYC).", "r²SCAN+rVV10 single point, 10 runs: from 6 s (5 atoms, 75 k-points, spin-polarised) to 20 s (5 atoms, 864 k-points) on 4 vCPUs (Intel Xeon), summing to 2.0 min.", "r²SCAN+rVV10 single point, 2 runs (10 atoms, 128 k-points, spin-polarised, light settings): 8 to 9 s each on 16 vCPUs (Intel Xeon).", "r²SCAN+rVV10 relaxation, 2 runs (5 atoms, 288 k-points, spin-polarised, 6 steps): 12 to 16 s each on 16 vCPUs (Intel Xeon).", "r²SCAN+rVV10 single point with band energies (5 atoms, 400 k-points, bands at 153 k-points): 18 s on 4 vCPUs (Intel Xeon).", "r²SCAN+rVV10 single point with density of states (5 atoms, 147 k-points, 1,176-point k-mesh for the density of states): 12 s on 4 vCPUs (Intel Xeon).", "r²SCAN+rVV10+SOC single point with density of states (5 atoms, 147 k-points, 1,176-point k-mesh for the density of states): 26 s on 16 vCPUs (Intel Xeon).", "Together these used 30 vCPU-minutes."]}}